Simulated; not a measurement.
{"formula": "Cs2AgCrBr6", "space_group": "Fm-3m", "property": "band gap", "method": {"name": "HSE06, without phonons or spin–orbit coupling", "program": "dft", "known_error": "In our tests on 44 magnetic insulators of 3d metals, HSE06 missed the measured gap, mostly an edge of absorption, by 0.7 eV on average, and was usually too wide."}, "notes": ["Whether the gap is direct is judged in the zone of the magnetic cell, which is twice as large as the crystal's primitive cell and folds its bands.", "The remaining notes are on the crystal's structure and ground state.", "r²SCAN+U+rVV10 can choose the wrong magnetic order, or give one to a crystal that really has none."], "structure": {"cell": {"a": 10.682}, "sites": [["Cs", "8c", 0.25, 0.25, 0.25], ["Ag", "4a", 0, 0, 0], ["Cr", "4b", 0.5, 0.5, 0.5], ["Br", "24e", 0.2625, 0, 0]], "relaxed_in": "r²SCAN+U+rVV10 (U = 1 eV on Cr)", "starting_structure": "a calculated one from the Alexandria database"}, "values": {"band_gap_eV": 2.06, "gap_type": "indirect", "least_direct_gap_eV": 2.3, "sizes_of_the_largest_moments_within_atomic_spheres_μB": {"Cr": 2.98}}, "ground_state": {"method": "r²SCAN+U+rVV10", "program": "dft", "energy_above_hull_meV_per_atom": 3, "band_gap_eV": 1.35, "magnetic_order": "antiferromagnetic"}, "run_times": {"this_property": ["HSE06 single point with band energies (20 atoms, 18 k-points, bands at 5 k-points, spin-polarised): 57 s on 16 vCPUs (Intel Xeon)."]}}